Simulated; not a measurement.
{"material": "amorphous Hf₅₅Ba₃₉La₆ oxide", "nominal_atomic_percent": {"Ba": 15.12, "Hf": 21.32, "La": 2.33, "O": 61.24}, "how_its_cells_were_made": "The learned potential PET-MAD-S 1.6 cooled 6 melts of about 99 atoms (starting temperature 4400 to 4500 K) at 98 to 99 K/ps, with its pressure corrected to DFT's, to 45% of their starting temperature, and then to 300 K in a few ps. VASP, in r²SCAN+rVV10 without spin, then relaxed each glass's atoms and volume at 0 K. Springs kept the hot anions from pairing. So fast a quench leaves more disorder than a real glass has, and the composition may really crystallise or unmix.", "cell": "Number 4 of 6. One cell's values scatter about the glass's.", "atoms_in_the_cell": {"Ba": 15, "Hf": 21, "La": 2, "O": 60}, "structure": {"method": "A learned potential's quench, last relaxed in r²SCAN+rVV10 by our DFT code.", "cubic_cell_side_angstrom": 11.771, "positions_angstrom": {"Ba": [[1.89, 4.35, 8.01], [2.62, 6.73, 11.06], [11.26, 9.68, 6.14], [10.51, 1.66, 8.31], [7.12, 8.23, 5.64], [4.33, 10.34, 4.81], [4.68, 11.22, 10.71], [6.96, 5.8, 0.36], [10.71, 0.73, 1.98], [7.18, 4.12, 6.61], [9.32, 6.52, 8.66], [5.04, 1.03, 7.3], [6.9, 1.86, 1.79], [11.55, 10.01, 10.93], [1.84, 6.32, 5.25]], "Hf": [[10.56, 6.84, 0.38], [9.42, 4.33, 3.17], [1.81, 11.62, 8.27], [0.68, 4.64, 2.24], [5.08, 3.92, 9.8], [2.88, 8.79, 7.64], [3.79, 3.37, 0.82], [1.69, 2.08, 10.53], [8.19, 9.83, 2.41], [10.69, 4.42, 5.97], [7.5, 2.1, 9.82], [8.21, 10.65, 7.89], [8.05, 10.68, 11.03], [1.42, 8.57, 2.38], [10.05, 7.43, 3.54], [1.39, 1.82, 5.39], [4.24, 3.01, 4.35], [5.06, 9.19, 1.68], [4.03, 6.33, 2.7], [5.05, 6.53, 8.16], [10.79, 3.61, 11.41]], "La": [[2.5, 0.66, 2.27], [8.14, 0.83, 5.22]], "O": [[9.57, 11.6, 6.6], [6.8, 9.75, 0.69], [2.21, 3.39, 2.17], [3.88, 8.92, 0.1], [6.43, 9.53, 3.35], [4.65, 4.57, 7.86], [3.26, 1.09, 4.66], [7.16, 0.64, 11.28], [0.12, 8.14, 3.84], [3.09, 3.81, 10.6], [9.4, 11.11, 9.58], [1.18, 9.66, 8.5], [9.26, 3.07, 4.72], [4.31, 10.99, 2.21], [4.76, 8.24, 7.01], [0.38, 2.06, 0.26], [0.13, 2.94, 6.52], [5.16, 6.06, 10.07], [9.19, 7.91, 1.75], [5.66, 7.24, 2.1], [8.94, 8.92, 7.38], [8.37, 11.75, 3.08], [9.15, 9.12, 4.11], [7.08, 4.02, 9.48], [0.55, 7.97, 0.72], [9.28, 5.93, 4.66], [1.11, 10.47, 2.06], [0.84, 0.33, 9.93], [2.59, 1.7, 8.58], [9.38, 10.56, 0.79], [0.95, 0.21, 6.55], [5.89, 2.32, 5.15], [6.82, 10.96, 6.37], [10.11, 7.97, 10.64], [5.65, 3.46, 0.02], [9.57, 5.3, 11.3], [10.59, 5.92, 2.31], [0.63, 1.31, 3.72], [10.58, 3.4, 1.77], [3.61, 10.72, 8.09], [3.41, 8.36, 3.01], [4.45, 5.07, 4.14], [0.26, 3.39, 9.79], [3.98, 5.36, 1.02], [3.15, 1.47, 0.09], [9.33, 2.44, 10.68], [6.89, 6.44, 7.49], [11.66, 5.93, 6.77], [0.33, 5.24, 0.27], [7.74, 4.23, 2.3], [4.57, 2.4, 2.46], [2.67, 3.45, 5.57], [2.89, 6.92, 8.38], [2.18, 8.87, 5.87], [9.48, 4.12, 7.47], [5.42, 1.94, 9.53], [1.89, 6.28, 2.6], [7.76, 1.38, 8.03], [11.76, 4.52, 4.12], [6.87, 10.23, 9.43]]}}, "density": {"method": "The volume that VASP's r²SCAN+rVV10 gave after the learned potential's quench.", "known_error": "It was 4% from the measured density (root mean square) in 45 oxide glasses and dense films.", "g_per_cm3": 7.17}, "thermal_conductivity": {"method": "Calculated by the harmonic theory of Allen and Feldman, in r²SCAN+rVV10 without spin, by our plane-wave PAW DFT code. That relaxed the cell's atoms again at its volume, to 0.003 eV/Å, and found its force constants by perturbation theory, at 500 eV and Γ. They were interpolated to 4×4×4 wavevectors, with the long-ranged forces of the Born charges. A mode's diffusivity sums its couplings to the others by the heat flux, and we gave that sum's delta function a Gaussian's standard deviation of 0.9 meV, which is four spacings of the lower half of the modes. The modes have Bose–Einstein statistics, and the structure is frozen at every temperature. Anharmonicity, the long free paths of sound waves, any electrons' heat and a film's interfaces are left out.", "known_error": "It usually reads low, and it failed its check on films. For about 55 bulk oxide glasses at room temperature, it gave a median 0.8 of the measured value, and 0.65 to 1.1 for eight in ten. About a quarter of those were measured as diffusivities, which we multiplied by our own heat capacities. For 19 oxide and nitride films the median was 0.8 too, but that range was 0.5 to 1.6, and it predicted the changes between one laboratory's films no better than assuming none. In–Zn and In–Ga–Zn oxides read 0.45 to 0.75, and no oxide of Hf or Zr could be checked. Other temperatures are nearly unchecked, and the cold values can be much lower still, as Si₃N₄'s was at 100 K.", "at_300_k_w_per_m_k": 0.557, "along_x_y_and_z_at_300_k_w_per_m_k": [0.543, 0.573, 0.557], "by_temperature_w_per_m_k": {"100 K": 0.327, "150 K": 0.416, "200 K": 0.481, "250 K": 0.526, "300 K": 0.557, "400 K": 0.596, "500 K": 0.617, "600 K": 0.629}}, "dielectric_response": {"method": "Perturbation theory in r²SCAN+rVV10 by our DFT code, on a shifted 2×2×2 mesh, with the ions' part from the harmonic modes at Γ. One soft mode can dominate that part in a cell.", "known_error": "These weren't themselves checked against measurements. In 356 oxide cells both constants were a median 2% above those of a method in VASP, whose static constant erred by about 25% against measured oxides. That one was 1.6 to 1.8 times too high for five of nine films with much La or Zr, and only 0.4 to 0.6 of the four highest measured constants, those of Nb₂O₅, SrTa₂O₆, LaLuO₃ and a bismuth borate.", "electronic_dielectric_constant": 3.7, "static_dielectric_constant": 14.9, "mean_born_charges_e": {"Ba": 2.75, "Hf": 4.39, "La": 4.11, "O": -2.36}}, "run_times": ["r²SCAN+rVV10 relaxation, perturbation theory with a field and Allen–Feldman sums in our DFT code (98 atoms): 929 s on 16 vCPUs (AMD EPYC)."]}